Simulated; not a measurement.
{"formula": "Li2Ba2Cd", "space_group": "Immm", "property": "relaxed structure and formation energy", "method": {"name": "r²SCAN", "program": "dft", "known_error": "On alloys and other crystals with few anions or none in our tests, it missed measured formation enthalpies by 0.05 eV per atom and volumes by 1.5% on average. Its competing phases and elements may have used any of our builds. Put on one zero, their energies agreed within 0.13 meV per atom in nine of ten, but about one magnetic run in fifty ended in another state."}, "notes": ["A learned potential took the relaxation's first steps, and DFT finished it. No distortion of lower symmetry was looked for, except any that an order of spins or orbitals brings, so the crystal may be unstable against one.", "The hull is built from a list of measured and predicted phases of these elements, in the same method. Most of those were relaxed by a learned potential and then loosely by DFT, which in a few left the potential's cell as it was.", "The states at the Fermi level are averaged over about 0.1 eV.", "The formation energy is relative to bcc Li, bcc Ba and hcp Cd.", "Our list of phases has no other structure of this formula, so none was compared.", "r²SCAN can give a metal moments that are too large, or that the real one lacks, and can choose the wrong order."], "structure": {"cell": {"a": 5.369, "b": 6.026, "c": 11.017}, "sites": [["Li", "4g", 0, 0.2341, 0], ["Ba", "4i", 0, 0, 0.3062], ["Cd", "2b", 0, 0.5, 0.5]], "relaxed_in": "r²SCAN", "before_relaxation": {"source": "a calculated one from the Alexandria database", "space_group": "Immm", "cell": {"a": 5.279, "b": 6.158, "c": 10.852}, "sites": [["Li", "4g", 0, 0.24, 0], ["Ba", "4i", 0, 0, 0.3054], ["Cd", "2b", 0, 0.5, 0.5]]}}, "values": {"formation_energy_eV_per_atom": -0.135, "energy_above_hull_meV_per_atom": 21, "cohesive_energy_eV_per_atom": 1.8, "band_gap_eV": 0.0, "states_at_fermi_level_per_eV_per_atom": 0.62, "unenhanced_sommerfeld_coefficient_mJ_per_K2_per_mol_of_atoms": 1.45, "density_g_per_cm3": 3.74, "volume_Å3_per_atom": 35.64, "magnetic_order": "ferromagnetic", "kind_of_order_is_decided_in_this_method": true, "net_moment_μB_per_formula_unit": 0.1, "dimensions_of_bonding": 3, "is_polar": false, "nearest_neighbours_Å": {"Li–Li": 2.82, "Li–Cd": 3.03, "Li–Ba": 3.66}, "neighbours": {"Li": "2 Li at 2.82 and 3.20 Å, 2 Cd at 3.03 Å and 6 Ba (2 at 3.66 and 4 at 3.79 Å)", "Ba": "6 Li (2 at 3.66 and 4 at 3.79 Å), 4 Cd (2 at 3.69 and 2 at 4.31 Å) and 5 Ba (4 at 4.22 and 1 at 4.27 Å)", "Cd": "4 Li at 3.03 Å and 8 Ba (4 at 3.69 and 4 at 4.31 Å) [distorted icosahedron]"}, "lowest_mixture_of_other_formulas": [{"formula": "Ba2Cd", "space_group": "I4/mmm", "share_of_atoms": 0.6, "formation_energy_eV_per_atom": -0.261, "structure_is_from": "the Materials Project"}, {"formula": "Li", "share_of_atoms": 0.4}], "energy_above_that_mixture_meV_per_atom": 21}, "notes_on_the_results": {"notes": ["The relaxed crystal is itself among the listed phases, one from Alexandria."]}, "run_times": {"relaxation_and_ground_state": ["The learned potential PET-MAD, first guess at the structure, which DFT may not use (5 atoms): 14 s on 4 vCPUs (AMD EPYC).", "r²SCAN single point, 8 runs: from 6 s (5 atoms, 200 k-points, light settings) to 50 s (10 atoms, 100 k-points, spin-polarised, light settings) on 4 vCPUs (Intel Xeon), summing to 3.3 min.", "r²SCAN single point, 2 runs (10 atoms, 128 k-points, spin-polarised, light settings): 12 to 24 s each on 16 vCPUs (Intel Xeon).", "r²SCAN relaxation, 5 runs (5 atoms): from 13 s (576 k-points, 4 steps) to 35 s (576 k-points, spin-polarised, 5 steps) on 16 vCPUs (Intel Xeon), summing to 1.8 min.", "r²SCAN relaxation (5 atoms, 240 k-points, 6 steps): 19 s on 4 vCPUs (Intel Xeon).", "r²SCAN single point with band energies (5 atoms, 576 k-points, bands at 195 k-points, spin-polarised): 24 s on 16 vCPUs (Intel Xeon).", "Together these used 61 vCPU-minutes."]}}